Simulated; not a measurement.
{"formula": "HfNF", "space_group": "Pmmn", "property": "Bader charges", "method": {"name": "r²SCAN+rVV10, with Bader's analysis of the density", "program": "our DFT code", "known_error": "In our tests on over 100 crystals, our DFT code's and VASP's mean charges of an element differed by 0.01 e in the median, and by about 0.3 e at most, in perchlorates, where our DFT code's match a calculation with all the electrons."}, "notes": ["A Bader charge is not an oxidation state: in a salt it's usually smaller, and in an alloy it also counts how the atoms share the space.", "Our own script averages the atoms' charges, and gives any maximum of the density on a bond between two like atoms of a non-metal or metalloid to those atoms.", "The values leave out spin–orbit coupling.", "The remaining notes are on the crystal's structure and ground state.", "The gap in r²SCAN+rVV10 is typically 20 to 30% too narrow, by our tests."], "structure": {"origin_choice": 2, "cell": {"a": 3.335, "b": 4.088, "c": 5.667}, "sites": [["Hf", "2a", 0.25, 0.25, 0.1631], ["N", "2b", 0.25, 0.75, 0.0693], ["F", "2b", 0.25, 0.75, 0.588]], "relaxed_in": "r²SCAN+rVV10", "starting_structure": "a calculated one from the Alexandria database"}, "values": {"mean_charges_e": {"Hf": 2.56, "N": -1.75, "F": -0.81}, "mean_basin_volumes_Å3": {"Hf": 10.7, "N": 14.0, "F": 14.0}}, "ground_state": {"method": "r²SCAN+rVV10", "program": "our DFT code", "energy_above_hull_meV_per_atom": 85, "magnetic_order": "none"}, "notes_on_the_results": {"notes": ["The remaining notes are on the crystal's structure and ground state.", "The crystal lies 85 meV per atom above another structure of this formula, one built by analogy with a form of ZrNF, in space group P2_1/c."]}, "run_times": {"this_property": ["Our DFT code, r²SCAN+rVV10 single point with Bader charges (6 atoms, 480 k-points): 13 s on 4 vCPUs (AMD EPYC)."]}}